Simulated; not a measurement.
{"material": "amorphous Ge₂₆S₇₄", "family": "infrared chalcogenide glasses", "design": {"base": "S", "second": "Ge", "second_percent": 26, "third": null, "third_percent": 0, "fourth": null, "fourth_percent": 0}, "nominal_atomic_percent": {"Ge": 26.0, "S": 74.0}, "method": "One cell of this glass, which learned potentials quenched from the melt and DFT then relaxed. One cell's values scatter about the glass's. The melts were cooled under a load, which was chosen to bring six trial glasses near their measured densities. So fast a quench leaves more disorder than a real glass has, and the composition may really crystallise or unmix. VASP then calculated the cells in r²SCAN+rVV10 at one k-point, without spin. A cell counts as relaxed if no force is over 0.15 eV/Å. A learned potential proposes how the ions follow a strain or a field, and directions in which it slides are pinned. That can leave one cell's modulus a fifth too high. The moduli are Voigt's averages, an upper bound. Neighbours are counted within 0.4 Å of the sum of their covalent radii but not across four-membered rings, and their means are over the atoms. The mean bond length averages each kind of bond's median. The formation energy is from the elements' crystals and molecules, whose runs had their own cutoff and k-meshes, with no correction. The electrons' responses are plain r²SCAN's. The spectrum is of independent electrons on a finer mesh, with the empty bands raised by HSE06's shift. Tauc's line is fitted where α is 100,000 to 400,000 per cm. The index is at 1550 nm, from that spectrum alone. The index leaves out the defects' absorption, below the Tauc gap or under 0.25 eV in r²SCAN. A nearly gapless cell's index can be a fifth from the others'.", "check_against_measurements": {"summary": "Against measurements on chalcogenide films and glasses, this method's mean error, and its root-mean-square error in a change, were: density 3% low and 4% (32 cases, and 1 with no value); Young's modulus 14% low and 20% (32 cases); index 7% high and 11% (18 cases); dielectric constant κ 4% high and 24% (8 cases, and 2 with no value); Tauc gap 22% low and 29% (27 cases). Over amorphous materials of all sorts, they were 1% high and 2% for 50 bond lengths, and 1% high and 13% for 53 coordination numbers. Between like materials the Tauc gap did no better than predicting no change. There were too few cases to judge dielectric constant κ. No formation energy or thermal conductivity was compared.", "properties": {"density": {"bar": "met", "least_change_taken_as_resolved": "10%"}, "Young's modulus": {"bar": "missed, with an error in a change of 20%, against a bar of 13% and 44% for predicting no change", "least_change_taken_as_resolved": "22%"}, "refractive index": {"bar": "missed, with an error in a change of 11%, against a bar of 3.5% and 22% for predicting no change", "least_change_taken_as_resolved": "13%"}, "mean bond length": {"bar": "missed, with an error in a change of 2.7% among films, against a bar of 2% and 22% for predicting no change", "least_change_taken_as_resolved": "4%"}, "mean coordination number": {"bar": "missed, with an error in a change of 13% (15% among films), against a bar of 10% and 69% for predicting no change", "least_change_taken_as_resolved": "17%"}}, "failed": {"Tauc gap, between like materials": "an error in a change of 29%, against a bar of 9% and 24% for predicting no change"}}, "atoms_in_the_cell": {"Ge": 26, "S": 74}, "density_g_per_cm3": 2.412, "youngs_modulus_gpa": 13.097, "mean_coordination": 2.52, "mean_bond_length_angstrom": 2.203, "formation_energy_ev_per_atom": -0.229, "static_dielectric_constant": 5.133, "refractive_index": 1.991, "tauc_gap_ev": 2.381, "bulk_modulus_gpa": 8.116, "shear_modulus_gpa": 5.319, "electronic_dielectric_constant": 3.974, "hse06_gap_between_levels_at_gamma_ev": 3.119, "failures": [], "structure_from_the_learned_potential": {"cubic_cell_side_angstrom": 14.232, "positions_angstrom": {"Ge": [[2.192, 6.838, 13.633], [11.212, 0.724, 8.983], [13.894, 8.56, 11.725], [13.386, 2.598, 10.704], [1.941, 10.037, 13.731], [1.588, 12.087, 5.632], [7.43, 4.88, 4.811], [5.879, 7.425, 6.205], [4.436, 3.284, 3.906], [6.888, 3.094, 10.713], [8.553, 2.028, 3.229], [11.818, 2.457, 3.038], [10.859, 9.7, 13.053], [4.575, 0.799, 9.534], [10.234, 3.785, 10.425], [6.941, 5.187, 13.264], [4.176, 10.133, 5.345], [0.847, 3.095, 3.464], [9.999, 11.942, 8.192], [4.28, 4.01, 0.664], [13.192, 12.642, 7.418], [9.396, 10.269, 5.365], [8.001, 5.096, 8.152], [8.485, 7.42, 0.085], [10.248, 9.449, 2.237], [1.846, 3.344, 9.856]], "S": [[6.282, 7.036, 0.078], [9.386, 8.968, 7.208], [3.401, 5.063, 13.13], [6.273, 3.29, 0.013], [3.826, 8.382, 4.014], [12.055, 11.22, 8.667], [12.124, 13.105, 0.751], [12.365, 4.636, 2.863], [8.674, 9.304, 13.156], [9.142, 5.489, 13.421], [13.909, 4.837, 4.218], [8.676, 10.212, 8.687], [13.638, 11.813, 5.394], [2.13, 7.305, 1.581], [0.884, 12.994, 8.494], [1.275, 3.381, 1.261], [2.956, 2.229, 0.979], [13.659, 1.371, 3.663], [1.839, 13.9, 6.906], [14.148, 3.324, 8.739], [3.773, 13.008, 10.173], [8.069, 4.161, 2.827], [10.822, 2.369, 0.996], [3.235, 2.219, 8.516], [10.582, 12.963, 13.693], [6.883, 0.855, 4.13], [2.499, 2.693, 4.874], [6.214, 5.157, 11.178], [11.674, 8.301, 11.536], [0.074, 7.049, 8.74], [7.689, 10.357, 3.879], [5.529, 12.007, 9.749], [8.759, 11.126, 2.293], [10.324, 1.786, 4.536], [0.957, 13.999, 0.684], [4.328, 5.094, 2.599], [12.039, 4.092, 11.691], [4.486, 12.019, 4.184], [6.375, 6.642, 8.224], [2.044, 13.379, 13.202], [9.386, 13.724, 9.352], [3.264, 8.573, 12.744], [12.492, 0.553, 10.78], [11.084, 11.727, 12.124], [2.653, 5.439, 10.083], [11.908, 9.686, 0.791], [1.932, 6.269, 8.361], [8.838, 2.564, 11.678], [0.121, 6.671, 12.832], [5.651, 3.821, 5.684], [5.469, 1.544, 11.431], [9.473, 5.757, 9.701], [9.384, 7.419, 2.092], [12.18, 0.332, 7.028], [2.511, 12.265, 3.613], [11.149, 9.421, 4.264], [7.109, 3.071, 8.526], [0.147, 10.591, 12.54], [6.05, 0.274, 7.887], [5.981, 9.634, 6.529], [5.301, 1.388, 2.945], [0.503, 8.833, 9.669], [2.469, 10.365, 6.723], [5.658, 12.491, 7.764], [9.105, 4.774, 6.263], [7.132, 7.038, 4.437], [1.135, 9.092, 1.402], [3.743, 7.05, 5.576], [13.402, 0.425, 0.06], [1.108, 2.487, 11.789], [9.191, 1.158, 1.278], [10.748, 2.828, 8.493], [3.198, 11.894, 13.957], [9.699, 12.362, 6.025]]}}, "structure_relaxed_by_dft": {"cubic_cell_side_angstrom": 14.314, "positions_angstrom": {"Ge": [[2.195, 6.827, 13.71], [11.269, 0.767, 9.0], [13.988, 8.555, 11.817], [13.42, 2.635, 10.79], [1.956, 10.042, 13.801], [1.597, 12.16, 5.655], [7.442, 4.922, 4.848], [5.891, 7.482, 6.243], [4.48, 3.304, 3.903], [6.907, 3.123, 10.748], [8.62, 2.071, 3.285], [11.904, 2.467, 3.112], [10.955, 9.733, 13.142], [4.564, 0.804, 9.591], [10.262, 3.818, 10.481], [6.989, 5.2, 13.333], [4.187, 10.198, 5.385], [0.872, 3.097, 3.457], [10.095, 12.053, 8.195], [4.32, 4.024, 0.679], [13.301, 12.777, 7.459], [9.484, 10.354, 5.369], [8.024, 5.139, 8.203], [8.554, 7.43, 0.089], [10.303, 9.492, 2.242], [1.824, 3.355, 9.971]], "S": [[6.338, 7.068, 0.043], [9.451, 9.068, 7.228], [3.465, 5.067, 13.215], [6.328, 3.307, 0.018], [3.838, 8.432, 4.052], [12.154, 11.392, 8.76], [12.196, 13.16, 0.79], [12.457, 4.645, 2.891], [8.769, 9.307, 13.225], [9.195, 5.482, 13.506], [14.041, 4.866, 4.193], [8.733, 10.344, 8.674], [13.71, 11.91, 5.437], [2.169, 7.309, 1.567], [0.932, 13.11, 8.517], [1.308, 3.361, 1.243], [2.997, 2.228, 0.982], [13.759, 1.367, 3.693], [1.889, 13.983, 6.915], [14.201, 3.412, 8.85], [3.764, 13.094, 10.208], [8.097, 4.201, 2.869], [10.902, 2.417, 1.069], [3.138, 2.176, 8.594], [10.626, 12.973, 13.852], [6.938, 0.9, 4.191], [2.539, 2.66, 4.851], [6.247, 5.188, 11.243], [11.76, 8.318, 11.621], [0.14, 7.056, 8.811], [7.754, 10.445, 3.902], [5.507, 12.082, 9.735], [8.827, 11.181, 2.298], [10.389, 1.818, 4.613], [0.952, 14.129, 0.626], [4.367, 5.131, 2.611], [12.05, 4.114, 11.783], [4.494, 12.09, 4.22], [6.408, 6.698, 8.269], [1.997, 13.389, 13.242], [9.427, 13.854, 9.316], [3.232, 8.563, 12.755], [12.528, 0.582, 10.82], [11.129, 11.782, 12.241], [2.702, 5.43, 10.177], [11.992, 9.709, 0.809], [1.988, 6.254, 8.448], [8.856, 2.586, 11.722], [0.117, 6.651, 12.914], [5.652, 3.866, 5.712], [5.476, 1.577, 11.471], [9.502, 5.798, 9.756], [9.428, 7.454, 2.111], [12.294, 0.398, 7.064], [2.52, 12.299, 3.622], [11.216, 9.449, 4.275], [7.14, 3.104, 8.556], [0.126, 10.593, 12.643], [6.05, 0.32, 7.946], [6.003, 9.701, 6.582], [5.396, 1.429, 2.957], [0.526, 8.836, 9.756], [2.467, 10.428, 6.764], [5.672, 12.606, 7.785], [9.122, 4.808, 6.305], [7.152, 7.091, 4.472], [1.145, 9.08, 1.377], [3.749, 7.103, 5.613], [13.45, 0.401, 0.071], [1.05, 2.499, 11.903], [9.259, 1.215, 1.322], [10.817, 2.887, 8.542], [3.171, 11.939, 14.014], [9.89, 12.45, 6.007]]}}, "run_times": ["melt and quench on a learned NEP in LAMMPS, and an anneal on PET-MAD-S 1.6, 6 runs (100 atoms): 730 to 1,422 s each on 4 vCPUs (AMD EPYC, Intel Xeon).", "r²SCAN+rVV10 relaxation in VASP, 6 runs (100 atoms): 271 to 525 s each on 16 vCPUs (AMD EPYC, Intel Xeon).", "r²SCAN response to a field in VASP, 4 runs (100 atoms): 1,043 to 2,487 s each on 16 vCPUs (AMD EPYC, Intel Xeon).", "r²SCAN+rVV10 force constants in VASP, 4 runs (100 atoms): 510 to 823 s each on 16 vCPUs (Intel Xeon).", "r²SCAN+rVV10 elastic constants in VASP, 5 runs (100 atoms): 798 to 1,276 s each on 16 vCPUs (AMD EPYC, Intel Xeon).", "HSE06 levels in VASP, 4 runs (100 atoms): 153 to 191 s each on 16 vCPUs (AMD EPYC, Intel Xeon).", "r²SCAN optical spectrum in VASP, 4 runs (100 atoms): 481 to 1,083 s each on 16 vCPUs (AMD EPYC, Intel Xeon).", "r²SCAN+rVV10 elastic constants in VASP, with no result: 1,301 s on 16 vCPUs (AMD EPYC)."]}